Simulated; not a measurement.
{"formula": "Ti6Mn5In", "space_group": "Immm", "property": "relaxed structure and formation energy", "method": {"name": "r²SCAN", "program": "dft", "known_error": "On magnetic metals in our tests, it missed measured formation enthalpies by 0.08 eV per atom and volumes by 2% on average. Its competing phases and elements may have used any of our builds. Put on one zero, their energies agreed within 0.13 meV per atom in nine of ten, but about one magnetic run in fifty ended in another state."}, "notes": ["A learned potential took the relaxation's first steps, and DFT finished it. No distortion of lower symmetry was looked for, except any that an order of spins or orbitals brings, so the crystal may be unstable against one.", "The hull is built from a list of measured and predicted phases of these elements, in the same method. Most of those were relaxed by a learned potential and then loosely by DFT, which in a few left the potential's cell as it was.", "In our tests the cohesive energies of 22 transition metals missed by 0.4 eV per atom on average, and a compound carries its elements' errors in proportion.", "The states at the Fermi level are averaged over about 0.1 eV.", "A label such as Ti1 counts that element's sites, in the structure's order.", "Our list of phases has no other structure of this formula, so none was compared.", "r²SCAN can give a metal moments that are too large, or that the real one lacks, and can choose the wrong order.", "r²SCAN's large moments on Mn made several metals' volumes over 5% too large in our tests."], "structure": {"cell": {"a": 4.393, "b": 6.419, "c": 13.264}, "sites": [["Ti", "4g", 0, 0.2159, 0], ["Ti", "8l", 0, 0.2666, 0.3285], ["Mn", "2b", 0, 0.5, 0.5], ["Mn", "4i", 0, 0, 0.1727], ["Mn", "4j", 0.5, 0, 0.3346], ["In", "2c", 0.5, 0.5, 0]], "relaxed_in": "r²SCAN", "before_relaxation": {"source": "a guess, made by putting other elements into a known structure and scaling its cell", "space_group": "Immm", "cell": {"a": 4.261, "b": 6.109, "c": 12.841}, "sites": [["Ti", "4g", 0, 0.2321, 0], ["Ti", "8l", 0, 0.2574, 0.3278], ["Mn", "2b", 0, 0.5, 0.5], ["Mn", "4i", 0, 0, 0.1678], ["Mn", "4j", 0.5, 0, 0.3387], ["In", "2c", 0.5, 0.5, 0]]}}, "values": {"formation_energy_eV_per_atom": -0.119, "energy_above_hull_meV_per_atom": 51, "cohesive_energy_eV_per_atom": 4.01, "band_gap_eV": 0.0, "states_at_fermi_level_per_eV_per_atom": 0.94, "unenhanced_sommerfeld_coefficient_mJ_per_K2_per_mol_of_atoms": 2.21, "density_g_per_cm3": 6.01, "volume_Å3_per_atom": 15.58, "magnetic_order": "ferrimagnetic", "kind_of_order_is_decided_in_this_method": true, "net_moment_μB_per_formula_unit": 6.7, "dimensions_of_bonding": 3, "is_polar": false, "nearest_neighbours_Å": {"Ti–Mn": 2.6, "Ti–In": 2.85}, "neighbours": {"Ti1": "6 Mn (2 at 2.60, 2 at 2.68 and 2 at 2.85 Å), 5 Ti (1 at 2.77 and 4 at 3.16 Å) and 2 In at 2.85 Å", "Ti2": "7 Mn at 2.63 to 2.79 Å, 1 In at 2.85 Å and 6 Ti at 3.00 to 3.42 Å", "Mn1": "8 Ti (4 at 2.60 and 4 at 2.72 Å), 4 Mn at 3.17 Å and 2 In at 3.21 Å", "Mn2": "8 Ti (4 at 2.66 and 4 at 2.68 Å) and 2 Mn at 3.07 Å", "Mn3": "8 Ti (2 at 2.63, 4 at 2.79 and 2 at 2.85 Å), 2 Mn at 3.07 Å and 2 In at 3.10 Å", "In": "8 Ti at 2.85 Å and 6 Mn (4 at 3.10 and 2 at 3.21 Å)"}, "lowest_mixture_of_other_formulas": [{"formula": "TiMn", "space_group": "Pm-3m", "share_of_atoms": 0.667, "formation_energy_eV_per_atom": -0.124, "structure_is_by_analogy": true}, {"formula": "Ti2MnIn", "space_group": "F-43m", "share_of_atoms": 0.333, "formation_energy_eV_per_atom": -0.263, "structure_is_from": "the Materials Project"}], "energy_above_that_mixture_meV_per_atom": 51}, "notes_on_the_results": {"notes": ["The formation energy is relative to ω-Ti (lower in r²SCAN than its usual form), antiferromagnetic δ-Mn (lower in r²SCAN than its usual form) and tetragonal In."]}, "run_times": {"relaxation_and_ground_state": ["The learned potential PET-OMat, first guess at the structure, which DFT may not use (12 atoms): 8 s on 4 vCPUs (Intel Xeon).", "r²SCAN single point, 3 runs (12 atoms, spin-polarised): from 45 s (144 k-points, light settings) to 58 s (72 k-points) on 4 vCPUs (AMD EPYC), summing to 2.6 min.", "r²SCAN single point, 4 runs (24 atoms, spin-polarised, light settings): from 87 s to 11 min (both of those: 96 k-points) on 16 vCPUs (AMD EPYC), summing to 23 min.", "r²SCAN relaxation, 5 runs (spin-polarised): from 28 s (12 atoms, 480 k-points, 6 steps) to 1.7 min (24 atoms, 96 k-points, 10 steps) on 16 vCPUs (AMD EPYC), summing to 5.0 min.", "r²SCAN single point, 11 runs (12 atoms, spin-polarised, light settings): from 19 s to 44 s (both of those: 200 k-points) on 4 vCPUs (AMD EPYC), summing to 5.2 min.", "r²SCAN single point, 18 runs (spin-polarised): from 8 s (12 atoms, 240 k-points, light settings) to 55 s (24 atoms, 288 k-points) on 16 vCPUs (AMD EPYC), summing to 8.9 min.", "r²SCAN single point with band energies (12 atoms, 480 k-points, bands at 193 k-points, spin-polarised): 40 s on 16 vCPUs (AMD EPYC).", "Together these used 10 vCPU-hours."]}}